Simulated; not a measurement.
{"formula": "EuPb3", "space_group": "Pm-3m", "property": "magnetic ordering temperature, exchange couplings and magnons", "method": {"name": "r²SCAN+U (U = 5.4 eV on Eu) linear response, with a classical Monte Carlo", "program": "The DFT code and UppASD 6.0.2"}, "notes": ["The spins are turned slightly, with all the electrons free to relax, and the energy is mapped on E = −Σ J e·e over pairs of unit vectors, so a positive J favours parallel spins.", "The Curie–Weiss temperature is much rougher than an ordering temperature, and can have the wrong sign where couplings compete.", "A coupling's neighbours are the number of such pairs that an atom of its first site has, on average.", "The values leave out spin–orbit coupling.", "The remaining notes are on the crystal's structure and ground state.", "r²SCAN puts Eu's filled 4f levels too high, which narrows the gap of a compound of divalent Eu or closes it, and its volume can be 5% too small.", "r²SCAN can choose the wrong magnetic order in a metal."], "caution": "Some of these results are doubtful; see the notes after them.", "structure": {"cell": {"a": 4.932}, "sites": [["Eu", "1a", 0, 0, 0], ["Pb", "3c", 0, 0.5, 0.5]], "relaxed_in": "r²SCAN", "starting_structure": "a measured one from the Crystallography Open Database"}, "values": {"neel_temperature_K": 21, "mean_field_temperature_K": 30, "curie_weiss_temperature_K": -91, "model_keeps_the_order": true, "magnon_bandwidth_meV": 4.7, "fastest_magnon_speed_km_per_s": 3.6, "mean_spins_with_what_they_induce_μB": {"Eu": 7.1}, "chief_couplings": [{"pair": "Eu–Eu", "distance_Å": 4.93, "neighbours": 6, "spins": "33% opposed", "J_meV": -0.59}, {"pair": "Eu–Eu", "distance_Å": 6.97, "neighbours": 12, "spins": "67% opposed", "J_meV": -1.32}, {"pair": "Eu–Eu", "distance_Å": 8.54, "neighbours": 8, "spins": "opposed", "J_meV": -0.5}, {"pair": "Eu–Eu", "distance_Å": 9.86, "neighbours": 6, "spins": "parallel", "J_meV": -0.32}, {"pair": "Eu–Eu", "distance_Å": 11.03, "neighbours": 24, "spins": "33% opposed", "J_meV": 0.03}, {"pair": "Eu–Eu", "distance_Å": 13.95, "neighbours": 12, "spins": "parallel", "J_meV": 0.11}]}, "measured": ["Measured: Curie-Weiss temperature -57 K.", "Measured: Néel temperature 22 K (AuCu3 type)."], "ground_state": {"method": "r²SCAN", "program": "dft", "energy_above_hull_meV_per_atom": 0, "magnetic_order": "antiferromagnetic"}, "notes_on_the_results": {"notes": ["Europium's couplings are weak, so they can be sensitive to the PAW data, to the U, and to the orbitals on which that acts, which here are orthogonalised pseudo-atomic ones.", "In this calculation it is a metal.", "All of one atom's couplings add up to: Eu +7.98 meV. In such a sum each counts as positive where it favours this order. The model fades them out between 12 and 24 Å, and each sum is of the faded ones, though the chief couplings are given whole. In the model, parallel spins lie 16 meV per spin above this order, with the structure held.", "In the model this order is stable against every small turn, so no spiral, canting or other order lies lower. But the DFT code, with all the couplings that its k-mesh gives and none faded out, warned that the order is unstable. So it is doubtful that the order holds, though the model keeps it.", "Couplings that oppose this order cancel 57% of those that favour it. The Monte Carlo's figure is sensitive to errors in that share.", "The magnons are from linear spin-wave theory without anisotropy. The long waves' speed in the slowest direction couldn't be settled. The higher magnons would be broadened by the electrons' spin flips.", "The response is on a k-mesh of 432 points, with a smearing of 0.1 eV.", "A metal's distant couplings converge slowly. In our test on 142 metals of up to 16 atoms, by the force theorem, a k-mesh 1.5 times as fine, with the couplings faded out by 36 Å, changed the mean-field temperature by a median 1%. It changed those stiffnesses and magnon speeds that we would give as values by a median 3%, and one in ten by over 14%, and it reversed the order's stability against small turns in 9 of the metals.", "The remaining notes are on the crystal's structure and ground state.", "Learned potentials relaxed some other structures of this formula and put them higher, and DFT didn't calculate them, so one may still be lower."]}, "run_times": {"this_property": ["r²SCAN+U single point (8 atoms, 64 k-points, spin-polarised, light settings): 9 s on 4 vCPUs (AMD EPYC).", "r²SCAN+U single point with exchange couplings (8 atoms, 432 k-points, spin-polarised): 7.5 min on 8 vCPUs (Intel Xeon).", "UppASD, classical Heisenberg Monte Carlo temperature scan with the model's ground state and spin waves (2 spins and 460 couplings per cell, supercells of some thousands of spins): 3.5 min on 2 vCPUs (AMD EPYC).", "Together these used 68 vCPU-minutes."]}}